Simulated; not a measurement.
{"formula": "BaTiO3", "space_group": "P-3m1", "property": "phonon spectrum", "method": {"name": "harmonic phonons by finite displacements in r²SCAN", "program": "Our DFT code for the forces and phonopy 4.13 for the interpolation, with our own scripts for the force constants and sums", "known_error": "In our tests of r²SCAN, 11 of 136 crystals with a measured structure had an imaginary mode, and in 7 crystals whose lowest mode was at 20i to 73i cm⁻¹, VASP's lay within 9 cm⁻¹ of it."}, "notes": ["The force constants are from frozen waves at 4 distinct wavevectors, on a superlattice that is at least 11 Å across.", "The LO–TO splitting is from Born charges and ε∞ found by perturbation theory in our DFT code with r²SCAN.", "The optical frequencies at Γ are without the shift of the longitudinal modes.", "The zone's boundary is listed only where a wave doubles the cell.", "The dispersion's lines are in the reciprocal axes of the conventional cell, and run from Γ up to the wave that doubles the primitive cell. A point with * is interpolated, which is least sure for the lowest branches, and can make a real mode imaginary. At ζ = 0 the longitudinal modes have their shift for that direction.", "A negative frequency is an imaginary one.", "The remaining notes are on the crystal's structure and ground state.", "The crystal lies 35 meV per atom above another structure of this formula, a measured one (COD 9016624) in space group R3m.", "The gap in r²SCAN is typically 20 to 30% too narrow, by our tests."], "caution": "Some of these results are doubtful; see the notes after them.", "structure": {"cell": {"a": 5.717, "c": 11.769}, "sites": [["Ba", "1a", 0, 0, 0], ["Ba", "2d", "1/3", "2/3", 0.2137], ["Ba", "2d", "1/3", "2/3", 0.5915], ["Ti", "1b", 0, 0, 0.5], ["Ti", "2c", 0, 0, 0.2771], ["Ti", "2d", "1/3", "2/3", 0.9069], ["O", "3e", 0.5, 0, 0], ["O", "6i", 0.1508, 0.8492, 0.3933], ["O", "6i", 0.168, 0.832, 0.807]], "relaxed_in": "r²SCAN", "starting_structure": "a calculated one from the Alexandria database"}, "values": {"has_imaginary_modes": true, "most_imaginary_frequency_cm-1": -162, "most_imaginary_at": "Γ", "highest_frequency_cm-1": 767, "optical_frequencies_at_gamma_cm-1": [-162, -162, -138, 78, 84, 84, 84, 84, 87, 92, 109, 109, 109, 119, 119, 142, 142, 148, 154, 156, 162, 162, 162, 162, 167, 167, 205, 220, 220, 226, 226, 238, 241, 262, 262, 273, 279, 290, 290, 331, 331, 367, 367, 375, 375, 379, 379, 386, 411, 411, 411, 424, 424, 431, 431, 457, 469, 471, 471, 480, 480, 498, 498, 502, 510, 510, 594, 621, 679, 686, 748, 764], "highest_longitudinal_frequency_at_gamma_cm-1": 766, "frequencies_at_zone_boundary_cm-1": {"A": [-151, -151, 17, 17, 40, 40, 64, 68, 68, 80, 92, 97, 107, 107, 122, 122, 124, 127, 127, 141, 153, 158, 158, 162, 163, 163, 168, 175, 175, 202, 202, 203, 241, 253, 253, 279, 289, 289, 298, 298, 303, 303, 331, 352, 352, 352, 380, 380, 386, 386, 411, 411, 424, 424, 424, 430, 430, 451, 456, 471, 471, 480, 480, 499, 499, 506, 510, 510, 592, 594, 671, 684, 703, 744, 767], "L": [-144, -124, -79, 54, 70, 79, 80, 88, 93, 95, 97, 97, 102, 103, 103, 109, 124, 130, 143, 152, 158, 175, 179, 180, 181, 190, 210, 215, 219, 223, 238, 244, 247, 248, 248, 260, 264, 286, 308, 310, 311, 321, 323, 332, 338, 347, 348, 360, 388, 395, 397, 402, 419, 427, 427, 429, 437, 455, 460, 469, 474, 479, 483, 496, 500, 508, 511, 567, 579, 615, 645, 675, 690, 730, 744], "M": [-126, -121, -22, 31, 63, 72, 81, 86, 90, 94, 94, 99, 99, 100, 103, 107, 114, 125, 154, 171, 174, 179, 182, 182, 189, 196, 200, 204, 216, 216, 231, 234, 236, 256, 259, 277, 284, 286, 290, 306, 309, 322, 323, 329, 346, 352, 357, 359, 366, 385, 394, 402, 422, 425, 432, 437, 439, 450, 452, 461, 475, 479, 481, 498, 504, 507, 521, 571, 575, 608, 651, 667, 694, 735, 742]}, "dispersion_cm-1": {"(ζ, 0, 0)": {"ζ = 0": [-162, -138, 0, 0, 0, 46, 78, 84, 84, 84, 87, 92, 107, 109, 109, 119, 119, 134, 142, 148, 154, 156, 159, 162, 162, 163, 167, 167, 205, 213, 220, 226, 226, 238, 241, 262, 262, 273, 279, 287, 290, 331, 331, 339, 367, 367, 375, 379, 379, 386, 403, 411, 411, 412, 424, 431, 431, 442, 457, 469, 471, 471, 480, 486, 498, 502, 510, 510, 594, 621, 679, 686, 687, 748, 764], "ζ = 1/4*": [-145, -102, 48, 55, 59, 73, 82, 83, 86, 90, 91, 97, 105, 107, 109, 111, 113, 120, 138, 151, 158, 160, 165, 174, 178, 186, 189, 195, 201, 202, 224, 229, 246, 249, 255, 259, 269, 280, 290, 293, 304, 314, 318, 323, 352, 353, 377, 387, 388, 389, 389, 399, 408, 420, 424, 434, 435, 454, 460, 466, 466, 478, 479, 500, 500, 503, 511, 532, 592, 614, 665, 677, 691, 740, 755], "ζ = 1/2": [-126, -121, -22, 31, 63, 72, 81, 86, 90, 94, 94, 99, 99, 100, 103, 107, 114, 125, 154, 171, 174, 179, 182, 182, 189, 196, 200, 204, 216, 216, 231, 234, 236, 256, 259, 277, 284, 286, 290, 306, 309, 322, 323, 329, 346, 352, 357, 359, 366, 385, 394, 402, 422, 425, 432, 437, 439, 450, 452, 461, 475, 479, 481, 498, 504, 507, 521, 571, 575, 608, 651, 667, 694, 735, 742]}, "(ζ, ζ, 0)": {"ζ = 0": [-162, -138, 0, 0, 0, 46, 78, 84, 84, 84, 87, 92, 107, 109, 109, 119, 119, 134, 142, 148, 154, 156, 159, 162, 162, 163, 167, 167, 205, 213, 220, 226, 226, 238, 241, 262, 262, 273, 279, 287, 290, 331, 331, 339, 367, 367, 375, 379, 379, 386, 403, 411, 411, 412, 424, 431, 431, 442, 457, 469, 471, 471, 480, 486, 498, 502, 510, 510, 594, 621, 679, 686, 687, 748, 764], "ζ = 1/3*": [-113, -108, -108, 66, 66, 80, 80, 89, 92, 92, 92, 96, 96, 102, 102, 106, 121, 124, 173, 173, 178, 188, 206, 206, 210, 210, 214, 223, 223, 231, 232, 232, 246, 246, 249, 254, 278, 279, 289, 289, 307, 307, 334, 334, 355, 355, 355, 362, 365, 377, 377, 408, 408, 429, 434, 434, 442, 443, 443, 462, 462, 492, 492, 496, 510, 511, 511, 578, 592, 592, 652, 674, 697, 730, 730], "ζ = 1/2": [-126, -121, -22, 31, 63, 72, 81, 86, 90, 94, 94, 99, 99, 100, 103, 107, 114, 125, 154, 171, 174, 179, 182, 182, 189, 196, 200, 204, 216, 216, 231, 234, 236, 256, 259, 277, 284, 286, 290, 306, 309, 322, 323, 329, 346, 352, 357, 359, 366, 385, 394, 402, 422, 425, 432, 437, 439, 450, 452, 461, 475, 479, 481, 498, 504, 507, 521, 571, 575, 608, 651, 667, 694, 735, 742]}, "(0, 0, ζ)": {"ζ = 0": [-162, -162, 0, 0, 0, 78, 84, 84, 84, 84, 87, 92, 107, 109, 109, 119, 119, 142, 142, 148, 152, 154, 162, 162, 163, 163, 167, 167, 205, 220, 220, 226, 226, 238, 241, 262, 262, 273, 279, 290, 290, 331, 331, 367, 367, 375, 375, 379, 379, 386, 411, 411, 411, 424, 424, 431, 431, 457, 457, 471, 471, 480, 480, 498, 498, 502, 510, 510, 592, 594, 679, 683, 693, 748, 766], "ζ = 1/4*": [-157, -157, 21, 21, 48, 64, 64, 80, 81, 81, 88, 94, 105, 105, 109, 121, 121, 134, 134, 144, 152, 157, 157, 159, 162, 162, 177, 177, 202, 203, 203, 204, 241, 254, 254, 262, 262, 279, 295, 295, 303, 322, 322, 359, 359, 373, 378, 378, 384, 384, 411, 411, 418, 424, 424, 431, 431, 454, 457, 471, 471, 480, 480, 499, 499, 504, 510, 510, 592, 594, 674, 684, 699, 746, 766], "ζ = 1/2": [-151, -151, 17, 17, 40, 40, 64, 68, 68, 80, 92, 97, 107, 107, 122, 122, 124, 127, 127, 141, 153, 158, 158, 162, 163, 163, 168, 175, 175, 202, 202, 203, 241, 253, 253, 279, 289, 289, 298, 298, 303, 303, 331, 352, 352, 352, 380, 380, 386, 386, 411, 411, 424, 424, 424, 430, 430, 451, 456, 471, 471, 480, 480, 499, 499, 506, 510, 510, 592, 594, 671, 684, 703, 744, 767]}}, "density_of_states": {"bin_width_cm-1": 40, "percent_of_modes": [0, 5, 14, 4, 9, 7, 7, 6, 6, 6, 8, 7, 7, 1, 2, 1, 2, 2, 3, 0], "percent_imaginary": 3.7}, "mean_frequency_cm-1": null, "zero_point_energy_meV_per_atom": null, "vibrational_entropy_J_per_K_mol_atoms": null, "isochoric_heat_capacity_J_per_K_mol_atoms": null}, "measured": ["Measured on BaTiO3 (P4mm): highest zone-centre phonon 515 cm⁻¹ (single crystal, Raman)."], "ground_state": {"method": "r²SCAN", "program": "our DFT code", "energy_above_hull_meV_per_atom": 35, "magnetic_order": "none"}, "notes_on_the_results": {"notes": ["There are imaginary modes at 4 of the 4 wavevectors that were calculated. The lowest calculated mode is 162i cm⁻¹ at Γ. It has 60% of its kinetic energy on Ti and 38% on O, and moves the atoms mostly perpendicular to c. So the crystal would distort at 0 K, unless zero-point motion prevents it. Heat can make such a structure stable, which harmonic phonons can't show.", "The sums over the modes don't count as values, since they need every mode to be real. With every imaginary mode, which is 3.7% of all, taken as a real one of the same size, the sums over the zone give a mean frequency of 306 cm⁻¹, a zero-point energy of 57.0 meV per atom, and at 298 K an entropy of 23.2 and a heat capacity of 20.2 J/(K·mol of atoms). The lowest gap in the spectrum runs from 621 to 645 cm⁻¹."]}, "run_times": {"this_property": ["Our DFT code, r²SCAN single point (25 atoms, 72 k-points): 28 s on 4 vCPUs (Intel Xeon).", "Our DFT code, r²SCAN single point, 82 runs: from 11 s (25 atoms, 72 k-points) to 2.1 min (50 atoms, 36 k-points) on 16 vCPUs, summing to 59 min.", "Our DFT code, r²SCAN DFPT permittivity and Born charges with their ground state (25 atoms, 75 k-points, further k-points of its own for the field's response): 33 s on 16 vCPUs (Intel Xeon).", "phonopy, phonon spectrum and thermal properties from given force constants (25 atoms): 10 s on 4 vCPUs (AMD EPYC).", "phonopy, phonon density of states from given force constants (25 atoms): 5 s on 4 vCPUs (AMD EPYC).", "phonopy, phonon dispersion from given force constants (25 atoms): 3 s on 4 vCPUs (AMD EPYC).", "Together these used 16 vCPU-hours."]}}